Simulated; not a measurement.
{"formula": "NpRu2RhB2", "space_group": "Cmmm", "property": "electric field gradients and quadrupole couplings", "method": {"name": "r²SCAN", "program": "dft", "known_error": "In our tests on 74 crystals, none a known magnet or with a U, 83 quadrupole couplings lay typically 10% from the measured ones, but small ones can be far off, and in four salts with nearly degenerate d orbitals Fe's Mössbauer splittings were mostly 1.6 to 3 times too large."}, "notes": ["The gradients are for atoms at rest. Vzz is the tensor's principal value of largest size. A coupling is the size of eQVzz/h, for the isotope's tabulated quadrupole moment Q (Stone, IAEA, INDC(NDS)-0833, 2021).", "Spin–orbit coupling is left out, which can move the gradients at and beside Np. In our tests it moved some heavy elements' by next to nothing, and Bi's in Bi₂Se₃ by over half.", "The gradients are those of the magnetic state, whose order, uneven filling of the orbitals or slight distortion can give a site a gradient or an asymmetry that the structure's symmetry forbids. Where it makes a site's atoms differ, the largest is given. An NQR line leaves out the hyperfine field of that order, which would split it.", "The remaining notes are on the crystal's structure and ground state.", "A partly filled 5f shell has several states in r²SCAN, and a calculation can end in one that is up to 0.1 eV per atom above the lowest, with another gap and another ranking of the magnetic orders. In our tests, r²SCAN's volumes for metals with moments on uranium, plutonium or americium ran from 6% too small to 15% too large.", "The ground state's moments on neptunium are the spins alone, without the orbital moments that spin–orbit coupling brings. The real moments on neptunium, and their order, may be quite different, and in many such metals they vanish.", "DFT can miss strong correlation in the 5f bands of neptunium, so the real states at the Fermi level may be quite different.", "r²SCAN can give a metal moments that are too large, or that the real one lacks, and can choose the wrong order."], "caution": "Some of these results are doubtful; see the notes after them.", "values": {"sites": {"Np": {"Vzz_1e21_V_per_m2": null}, "Ru": {"Vzz_1e21_V_per_m2": 6.97, "asymmetry": 0.32, "isotope": "101Ru", "quadrupole_coupling_size_MHz": 77.6, "highest_NQR_line_MHz": 22.8}, "Rh": {"Vzz_1e21_V_per_m2": -5.9, "asymmetry": 0.46}, "B": {"Vzz_1e21_V_per_m2": 0.25, "asymmetry": 0.67, "Vzz_axis": "along b", "isotope": "11B", "quadrupole_coupling_size_MHz": 0.246, "highest_NQR_line_MHz": 0.132}}}, "structure": {"cell": {"a": 5.613, "b": 9.433, "c": 2.963}, "sites": [["Np", "2a", 0, 0, 0], ["Ru", "4f", 0.25, 0.25, 0.5], ["Rh", "2c", 0.5, 0, 0.5], ["B", "4i", 0, 0.3279, 0]], "relaxed_in": "r²SCAN", "starting_structure": "a guess, made by putting other elements into another crystal's structure, and relaxing or resizing it with learned potentials"}, "ground_state": {"method": "r²SCAN", "program": "dft", "energy_above_hull_meV_per_atom": 0, "magnetic_order": "ferromagnetic"}, "notes_on_the_results": {"notes": ["In 10²¹ V/m², Vzz comes out as +77.8 (asymmetry 0.25) at Np. That isn't given as a value, since the f shell may be partly filled, and this calculation can't be relied on for which of its orbitals are filled.", "By Löwdin's projections, B's p orbital along the axis of Vzz holds 0.82 electrons, and the two across it 0.84 each on average. These counts move charge from anions to cations, so they compare only between sites with like neighbours, and to about 0.03 electron. In our tests an imbalance of under 0.2 electron followed the gradient poorly.", "At Ru and Rh, a coarser mesh of k-points may change the gradient by up to a quarter, or by 0.04 × 10²¹ V/m² where it is small."]}, "run_times": {"this_property": ["r²SCAN single point with electric field gradients, 2 runs (6 atoms, spin-polarised): 97 s (2,592 k-points) and 1.7 min (4,860 k-points) on 16 vCPUs (Intel Xeon).", "r²SCAN single point (6 atoms, 2,304 k-points, spin-polarised): 62 s on 16 vCPUs (Intel Xeon).", "Together these used 69 vCPU-minutes."]}}